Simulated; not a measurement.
{"material": "amorphous Si₄₆Al₂₉Sr₂₅ oxide", "family": "silicate glasses and oxynitrides", "design": {"base": "Si", "second": "Al", "second_percent": 29, "third": "Sr", "third_percent": 25, "fourth": null, "fourth_percent": 0, "nitrogen": 0}, "nominal_atomic_percent": {"Al": 11.13, "O": 61.61, "Si": 17.66, "Sr": 9.6}, "method": "One cell of this glass, which learned potentials quenched from the melt and DFT then relaxed. One cell's values scatter about the glass's. Springs kept the hot anions from pairing. So fast a quench leaves more disorder than a real glass has, and the composition may really crystallise or unmix. VASP then calculated the cells in r²SCAN+rVV10 at one k-point, without spin. A cell counts as relaxed if no force is over 0.15 eV/Å. A learned potential proposes how the ions follow a strain or a field, and directions in which it slides are pinned. That can leave one cell's modulus a fifth too high. The moduli are Voigt's averages, an upper bound. Neighbours are counted within 1.32 times the cation's usual distance to its three nearest anions, and their means are over the cations. The mean bond length averages each kind of bond's median. The formation energy is from the elements' crystals and molecules, whose runs had their own cutoff and k-meshes, with no correction. The electrons' responses are plain r²SCAN's. The spectrum is of independent electrons on a finer mesh, with the empty bands raised by HSE06's shift. Tauc's line is fitted where α is 30,000 to 200,000 per cm, and no gap is given where it ends well below the cells' lowest transitions. The index is at 633 nm, from ε∞ in a finite field, with that spectrum's dispersion.", "check_against_measurements": {"summary": "Against measurements on dense films and bulk glasses of oxides and oxynitrides, this method's mean error, and its root-mean-square error in a change, were: density 1% low and 5% (45 cases); Young's modulus 18% low and 21% (29 cases); index 1% high and 3% (34 cases); dielectric constant κ 3% low and 37% (76 cases); Tauc gap 13% low and 23% (31 cases, and 1 with no value). Over amorphous materials of all sorts, they were 1% high and 2% for 50 bond lengths, and 1% high and 13% for 53 coordination numbers. No formation energy or thermal conductivity was compared.", "properties": {"density": {"bar": "met", "least_change_taken_as_resolved": "12%"}, "Young's modulus": {"bar": "missed, with an error in a change of 21% (23% among films), against a bar of 11% and 64% for predicting no change", "least_change_taken_as_resolved": "26%"}, "refractive index": {"bar": "missed, with an error in a change of 4.1% among films, against a bar of 3.5% and 19% for predicting no change", "least_change_taken_as_resolved": "7%"}, "dielectric constant κ": {"bar": "missed, with an error in a change of 37% (45% among films), against a bar of 15% and 90% for predicting no change", "least_change_taken_as_resolved": "57%"}, "Tauc gap": {"bar": "missed, with an error in a change of 23%, against a bar of 9% and 39% for predicting no change", "least_change_taken_as_resolved": "26%"}, "mean bond length": {"bar": "missed, with an error in a change of 2.7% among films, against a bar of 2% and 22% for predicting no change", "least_change_taken_as_resolved": "4%"}, "mean coordination number": {"bar": "missed, with an error in a change of 13% (15% among films), against a bar of 10% and 69% for predicting no change", "least_change_taken_as_resolved": "17%"}}}, "atoms_in_the_cell": {"Al": 12, "O": 64, "Si": 18, "Sr": 10}, "density_g_per_cm3": 3.145, "youngs_modulus_gpa": 81.151, "mean_coordination": 4.75, "mean_bond_length_angstrom": 2.011, "formation_energy_ev_per_atom": -3.207, "static_dielectric_constant": 7.28, "refractive_index": 1.596, "tauc_gap_ev": 6.388, "bulk_modulus_gpa": 56.934, "shear_modulus_gpa": 32.141, "electronic_dielectric_constant": 2.51, "hse06_gap_between_levels_at_gamma_ev": 5.667, "failures": [], "structure_from_the_learned_potential": {"cubic_cell_side_angstrom": 11.28, "positions_angstrom": {"Al": [[3.039, 0.903, 5.126], [0.45, 7.399, 9.065], [1.177, 0.091, 9.648], [0.606, 2.78, 0.086], [0.027, 3.025, 8.752], [3.708, 8.321, 9.023], [1.165, 6.829, 1.252], [9.141, 10.814, 5.59], [11.23, 8.191, 3.263], [6.978, 11.099, 9.438], [7.114, 10.791, 1.609], [9.685, 3.903, 1.969]], "O": [[0.45, 1.726, 9.916], [10.328, 8.468, 9.042], [5.969, 2.74, 0.728], [3.501, 9.892, 1.613], [3.698, 10.862, 4.169], [9.579, 8.057, 3.803], [1.255, 3.947, 7.926], [6.928, 10.696, 11.153], [4.831, 7.056, 8.576], [3.726, 9.486, 7.61], [3.442, 2.463, 4.368], [5.838, 2.574, 3.291], [6.509, 8.014, 6.625], [8.169, 9.473, 2.063], [7.309, 3.054, 7.332], [2.806, 0.329, 9.017], [7.322, 1.557, 9.457], [7.311, 6.644, 10.784], [0.77, 9.335, 4.335], [3.81, 4.855, 10.943], [10.214, 0.006, 4.353], [11.179, 4.506, 5.805], [9.414, 5.703, 9.584], [9.852, 2.607, 7.962], [11.212, 10.876, 8.567], [7.397, 6.252, 8.134], [8.757, 5.468, 5.108], [4.22, 8.922, 10.572], [5.4, 5.742, 3.241], [3.909, 0.63, 6.606], [9.775, 9.655, 6.765], [5.399, 11.112, 8.7], [3.945, 1.145, 2.082], [4.346, 8.061, 4.254], [6.905, 7.807, 3.642], [8.534, 10.325, 9.057], [1.363, 0.633, 4.928], [9.056, 2.94, 5.421], [8.401, 0.742, 6.6], [7.249, 4.173, 9.763], [10.148, 10.564, 0.4], [2.684, 7.477, 0.85], [5.781, 10.625, 2.707], [2.091, 7.739, 8.793], [0.184, 8.61, 1.509], [5.075, 2.883, 8.894], [7.934, 9.875, 4.733], [5.363, 5.482, 6.664], [7.951, 3.713, 2.221], [0.024, 6.352, 7.683], [2.16, 5.707, 6.16], [5.144, 7.814, 1.642], [1.391, 10.549, 11.158], [7.757, 1.121, 1.896], [0.253, 6.673, 10.758], [1.528, 4.993, 1.218], [9.856, 5.324, 0.941], [0.686, 11.065, 2.393], [0.862, 6.738, 3.051], [10.553, 2.622, 1.142], [3.64, 3.809, 2.173], [11.22, 4.065, 10.251], [10.476, 4.1, 3.486], [2.32, 2.74, 0.237]], "Si": [[5.95, 6.761, 7.427], [8.17, 8.803, 3.527], [4.202, 10.878, 2.649], [8.696, 2.289, 6.871], [9.966, 9.912, 8.351], [10.47, 5.421, 10.763], [7.779, 5.708, 9.602], [2.865, 4.203, 0.737], [4.228, 2.505, 2.956], [0.454, 10.945, 4.023], [6.657, 2.915, 8.853], [9.812, 4.306, 4.941], [3.937, 11.068, 7.98], [0.297, 10.229, 1.028], [5.364, 7.339, 3.249], [6.909, 2.488, 1.983], [0.853, 5.19, 6.923], [3.884, 8.51, 0.809]], "Sr": [[2.494, 8.109, 5.731], [8.959, 7.367, 6.492], [8.754, 8.629, 11.118], [5.885, 5.29, 0.866], [9.153, 1.227, 11.011], [6.557, 4.438, 4.935], [4.388, 1.36, 10.77], [5.636, 9.84, 5.438], [3.7, 4.783, 8.379], [1.685, 4.615, 3.85]]}}, "structure_relaxed_by_dft": {"cubic_cell_side_angstrom": 11.295, "positions_angstrom": {"Al": [[3.036, 0.901, 5.132], [0.455, 7.419, 9.089], [1.183, 0.083, 9.662], [0.611, 2.781, 0.079], [0.03, 3.019, 8.762], [3.722, 8.332, 9.043], [1.161, 6.847, 1.257], [9.14, 10.824, 5.595], [11.241, 8.201, 3.272], [6.988, 11.116, 9.451], [7.127, 10.8, 1.607], [9.708, 3.901, 1.972]], "O": [[0.467, 1.722, 9.928], [10.341, 8.483, 9.06], [5.974, 2.756, 0.73], [3.504, 9.9, 1.618], [3.701, 10.883, 4.17], [9.587, 8.059, 3.808], [1.253, 3.947, 7.927], [6.946, 10.705, 11.165], [4.85, 7.077, 8.588], [3.743, 9.488, 7.624], [3.445, 2.455, 4.366], [5.847, 2.577, 3.287], [6.524, 8.018, 6.621], [8.174, 9.477, 2.062], [7.324, 3.059, 7.346], [2.816, 0.308, 9.037], [7.311, 1.563, 9.483], [7.331, 6.649, 10.808], [0.762, 9.349, 4.346], [3.827, 4.886, 10.97], [10.22, 0.002, 4.366], [11.19, 4.548, 5.808], [9.431, 5.7, 9.597], [9.862, 2.595, 7.988], [11.243, 10.883, 8.566], [7.408, 6.268, 8.152], [8.751, 5.465, 5.118], [4.245, 8.921, 10.593], [5.391, 5.744, 3.251], [3.907, 0.616, 6.612], [9.766, 9.668, 6.777], [5.416, 11.125, 8.701], [3.948, 1.146, 2.075], [4.361, 8.088, 4.265], [6.916, 7.802, 3.636], [8.555, 10.358, 9.071], [1.356, 0.638, 4.942], [9.093, 2.937, 5.436], [8.397, 0.742, 6.598], [7.26, 4.181, 9.774], [10.152, 10.582, 0.404], [2.678, 7.495, 0.856], [5.789, 10.644, 2.701], [2.101, 7.756, 8.825], [0.176, 8.623, 1.516], [5.076, 2.909, 8.903], [7.939, 9.886, 4.727], [5.37, 5.482, 6.682], [7.973, 3.712, 2.219], [0.039, 6.368, 7.708], [2.168, 5.725, 6.167], [5.143, 7.82, 1.653], [1.38, 10.549, 11.172], [7.762, 1.119, 1.886], [0.256, 6.685, 10.775], [1.53, 5.013, 1.22], [9.88, 5.318, 0.94], [0.683, 11.077, 2.401], [0.864, 6.752, 3.056], [10.571, 2.623, 1.136], [3.64, 3.815, 2.177], [11.242, 4.064, 10.26], [10.492, 4.106, 3.492], [2.329, 2.761, 0.228]], "Si": [[5.963, 6.767, 7.435], [8.177, 8.804, 3.527], [4.206, 10.894, 2.647], [8.71, 2.288, 6.882], [9.982, 9.927, 8.364], [10.494, 5.425, 10.775], [7.796, 5.715, 9.616], [2.871, 4.224, 0.741], [4.233, 2.507, 2.952], [0.448, 10.961, 4.033], [6.662, 2.926, 8.864], [9.825, 4.313, 4.947], [3.948, 11.074, 7.991], [0.289, 10.241, 1.035], [5.367, 7.346, 3.259], [6.923, 2.493, 1.982], [0.86, 5.204, 6.934], [3.888, 8.517, 0.815]], "Sr": [[2.504, 8.131, 5.736], [8.97, 7.366, 6.496], [8.755, 8.639, 11.129], [5.904, 5.301, 0.877], [9.172, 1.231, 11.014], [6.552, 4.442, 4.943], [4.402, 1.397, 10.775], [5.65, 9.859, 5.451], [3.705, 4.823, 8.422], [1.686, 4.634, 3.853]]}}, "run_times": ["melt and quench on the learned potential PET-MAD-S 1.6 (with VASP's single points, to correct its pressure), 6 runs (99 to 104 atoms): 6,743 to 7,274 s each on 4 vCPUs (AMD EPYC).", "r²SCAN+rVV10 relaxation in VASP, 6 runs (99 to 104 atoms): 337 to 1,379 s each on 16 vCPUs (AMD EPYC, Intel Xeon).", "r²SCAN response to a field in VASP, 4 runs (99 to 104 atoms): 1,061 to 1,781 s each on 16 vCPUs (AMD EPYC).", "r²SCAN+rVV10 force constants in VASP, 4 runs (99 to 104 atoms): 447 to 743 s each on 16 vCPUs (AMD EPYC, Intel Xeon).", "r²SCAN+rVV10 elastic constants in VASP, 6 runs (99 to 104 atoms): 1,083 to 1,846 s each on 16 vCPUs (AMD EPYC, Intel Xeon).", "HSE06 levels in VASP, 4 runs (99 to 104 atoms): 148 to 315 s each on 16 vCPUs (AMD EPYC, Intel Xeon).", "r²SCAN optical spectrum in VASP, 4 runs (99 to 104 atoms): 494 to 805 s each on 16 vCPUs (AMD EPYC, Intel Xeon)."]}